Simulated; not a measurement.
{"material": "amorphous Sr₀.₈Al₀.₂O₀.₆₇N₀.₂₉ on 4H-SiC", "family": "amorphous insulators on GaN and silicon carbide", "design": {"channel": "4H-SiC", "host": "Sr", "guest": "Al", "share": 0.2, "nitrogen": 0.3}, "what": "one cell of amorphous Sr₀.₈Al₀.₂O₀.₆₇N₀.₂₉", "formula": "Al11Sr44N15O38", "method": "Quenched from the melt with the learned potential PET-MAD, which also gave the vibrations, and relaxed with its cell in r²SCAN (our DFT code). The gap with vibrations is from one snapshot, so its difference from the gap at rest is noisy. A gap is at Γ. It passes over one filled level for every 20 anions, and up to as many empty ones that are spread over fewer than ten atoms. The optical permittivity is from r²SCAN in VASP.", "check_against_measurements": {"summary": "Barriers for holes were compared with 18 photoemission values from three groups, mostly of simple oxides on GaN. A change of insulator within one group's values was 0.63 eV off, against 1.03 eV for predicting no change, but among the metal oxides alone it was hardly better than predicting no change. Barriers for electrons failed the same check (1.6 eV off, no better than no change), and oxynitrides, the interface's own dipole and the other properties are unchecked.", "properties": {"barrier for holes": {"bar": "missed, with an error in a change of 0.63 eV, where 0.5 was allowed and predicting no change gives 1.03", "least_change_taken_as_resolved": "0.65 eV"}}, "failed": {"barrier for electrons": "an error in a change of 1.63 eV, against a bar of 0.50 and 1.60 for predicting no change"}}, "known_limit": "Against 12 measured cases on GaN and SiC, ten of this method's conduction edges were within about 0.8 eV, as often high as low. MgO's was about 3 eV too low, and that of an oxide of Al and Ti 1.5 eV too high. So a change in the barrier for electrons between insulators was no better than predicting none.", "caveats": ["By our own rule, a cell is partly crystallised if its cations' strongest Bragg peak is over half a perfect crystal's. Glassy ones have 0.15 to 0.4 of it, and some lie between.", "The hybrid's gaps of these glasses can miss those of real films by about 2 eV either way. Silica's is 9.9 eV against a measured 8.9 (Afanas'ev and Stesmans, 2000), and MgO's barriers on GaN are 2.3 eV for holes and 0.1 for electrons, against a measured 1.2 and 2.8 (Supardan and colleagues, 2019)."], "quench_ps": 13.8, "partly_crystallised": false, "gap_ev": {"r2scan": 0.968, "hse06": 1.614, "dielectric_dependent_pbe0": 2.373, "dielectric_dependent_pbe0_with_vibrations": 2.327}, "cations": {"Al": {"anions_around": 4.0, "median_bond_angstrom": 1.85}, "Sr": {"anions_around": 5.136, "median_bond_angstrom": 2.547}}, "largest_force_left_ev_angstrom": 0.041, "structure_from_learned_potential": {"lattice_angstrom": [[12.785, 0.0, 0.0], [0.0, 12.785, 0.0], [0.0, 0.0, 12.785]], "sites_fractional": [["O", 0.278, 0.6277, 0.5926], ["Al", 0.3308, 0.0377, 0.8341], ["O", 0.4229, 0.9012, 0.4561], ["O", 0.9728, 0.0124, 0.6461], ["Sr", 0.128, 0.6255, 0.4485], ["Al", 0.0891, 0.409, 0.3881], ["O", 0.6077, 0.5813, 0.8415], ["Sr", 0.874, 0.4715, 0.4727], ["Al", 0.2819, 0.8324, 0.8147], ["O", 0.6346, 0.9273, 0.8018], ["O", 0.3621, 0.778, 0.1482], ["Sr", 0.5484, 0.7614, 0.8242], ["Sr", 0.7487, 0.8837, 0.9477], ["Sr", 0.9569, 0.3789, 0.9435], ["O", 0.8248, 0.0653, 0.7941], ["O", 0.5934, 0.789, 0.017], ["Sr", 0.5885, 0.7948, 0.4796], ["Sr", 0.5242, 0.0353, 0.3783], ["N", 0.2974, 0.2057, 0.1356], ["N", 0.3344, 0.6917, 0.832], ["O", 0.741, 0.0556, 0.0195], ["Sr", 0.1735, 0.0782, 0.0429], ["Sr", 0.815, 0.591, 0.805], ["O", 0.7203, 0.1093, 0.3625], ["O", 0.1772, 0.8025, 0.4305], ["Sr", 0.6842, 0.3064, 0.3119], ["Sr", 0.0338, 0.9243, 0.4852], ["Sr", 0.4651, 0.2544, 0.6919], ["N", 0.4487, 0.1171, 0.8548], ["O", 0.7438, 0.3219, 0.4932], ["N", 0.6634, 0.2606, 0.7093], ["O", 0.5571, 0.6479, 0.3722], ["Sr", 0.8814, 0.4794, 0.1983], ["Sr", 0.2476, 0.4253, 0.603], ["Sr", 0.3364, 0.2639, 0.9556], ["Sr", 0.6489, 0.1132, 0.854], ["Sr", 0.2998, 0.8881, 0.3021], ["N", 0.5641, 0.5678, 0.1558], ["O", 0.9961, 0.5537, 0.8792], ["O", 0.182, 0.5278, 0.7443], ["Sr", 0.5113, 0.9614, 0.6632], ["O", 0.8935, 0.9763, 0.3594], ["Sr", 0.9693, 0.9574, 0.1798], ["Sr", 0.4278, 0.2833, 0.4144], ["O", 0.2271, 0.4595, 0.3728], ["N", 0.317, 0.9496, 0.7153], ["O", 0.7336, 0.5033, 0.3268], ["O", 0.8707, 0.2053, 0.6053], ["Sr", 0.473, 0.3885, 0.1601], ["Al", 0.9165, 0.1247, 0.7115], ["O", 0.7914, 0.4608, 0.9742], ["Sr", 0.8922, 0.1753, 0.3948], ["Sr", 0.5516, 0.7758, 0.208], ["Al", 0.4034, 0.1427, 0.2131], ["N", 0.0651, 0.2835, 0.3205], ["O", 0.5261, 0.4363, 0.3439], ["Sr", 0.0705, 0.2195, 0.5623], ["Sr", 0.1073, 0.9769, 0.7734], ["O", 0.221, 0.2441, 0.6737], ["Sr", 0.6241, 0.4655, 0.5271], ["N", 0.286, 0.9266, 0.9298], ["O", 0.217, 0.1227, 0.8596], ["Sr", 0.0152, 0.4359, 0.7133], ["Sr", 0.3102, 0.8091, 0.5727], ["O", 0.6686, 0.9072, 0.2959], ["N", 0.0592, 0.4178, 0.5293], ["N", 0.7022, 0.9463, 0.523], ["Sr", 0.1882, 0.5121, 0.9222], ["Al", 0.7544, 0.9698, 0.3896], ["O", 0.1335, 0.0726, 0.468], ["O", 0.326, 0.4602, 0.0508], ["Al", 0.1517, 0.2293, 0.7973], ["O", 0.1548, 0.9493, 0.1892], ["O", 0.0078, 0.5164, 0.3369], ["Sr", 0.7995, 0.9085, 0.6885], ["Sr", 0.4586, 0.9427, 0.0163], ["Al", 0.2246, 0.6566, 0.7276], ["Sr", 0.6807, 0.6058, 0.0195], ["Al", 0.7785, 0.3136, 0.6351], ["Sr", 0.414, 0.6308, 0.0357], ["Sr", 0.1684, 0.1242, 0.2926], ["O", 0.0008, 0.9255, 0.9835], ["O", 0.0224, 0.3738, 0.1129], ["N", 0.4454, 0.4272, 0.5771], ["Sr", 0.304, 0.0682, 0.5401], ["Al", 0.6041, 0.5449, 0.2911], ["O", 0.0058, 0.1419, 0.1384], ["N", 0.5233, 0.2193, 0.2449], ["Sr", 0.0077, 0.7484, 0.875], ["N", 0.8146, 0.4485, 0.6737], ["N", 0.1533, 0.7823, 0.749], ["Sr", 0.2037, 0.8223, 0.0621], ["Sr", 0.2023, 0.3809, 0.1794], ["Al", 0.9871, 0.2682, 0.1979], ["Sr", 0.6539, 0.0763, 0.1794], ["O", 0.4844, 0.1404, 0.5447], ["O", 0.168, 0.3352, 0.8846], ["Sr", 0.4498, 0.5817, 0.7066], ["Sr", 0.9125, 0.0976, 0.9581], ["O", 0.3471, 0.1158, 0.346], ["O", 0.8354, 0.7711, 0.8205], ["Sr", 0.3932, 0.5552, 0.4251], ["Sr", 0.679, 0.1379, 0.5527], ["Sr", 0.679, 0.4043, 0.8313], ["O", 0.8553, 0.2908, 0.2363], ["O", 0.5074, 0.751, 0.6399], ["O", 0.459, 0.0123, 0.187], ["N", 0.0109, 0.2037, 0.7868]]}, "structure_after_r2scan": {"lattice_angstrom": [[12.726, -0.03, 0.379], [-0.03, 12.659, 0.078], [0.379, 0.078, 12.693]], "sites_fractional": [["O", 0.2282, 0.6163, 0.6261], ["Al", 0.3142, 0.0245, 0.8351], ["O", 0.4166, 0.8931, 0.4618], ["O", 0.9739, 0.0409, 0.6347], ["Sr", 0.1061, 0.6196, 0.4802], ["Al", 0.124, 0.4008, 0.3839], ["O", 0.5698, 0.577, 0.868], ["Sr", 0.884, 0.4374, 0.4194], ["Al", 0.2493, 0.8242, 0.8234], ["O", 0.6437, 0.94, 0.7944], ["O", 0.3727, 0.77, 0.1469], ["Sr", 0.6134, 0.7549, 0.8074], ["Sr", 0.7525, 0.909, 0.9486], ["Sr", 0.9973, 0.3935, 0.9213], ["O", 0.8292, 0.0779, 0.7991], ["O", 0.6002, 0.792, 0.0075], ["Sr", 0.5828, 0.7922, 0.4833], ["Sr", 0.5175, 0.0308, 0.379], ["N", 0.2975, 0.1781, 0.1224], ["N", 0.2763, 0.6766, 0.8445], ["O", 0.7281, 0.0842, 0.0141], ["Sr", 0.1663, 0.0547, 0.0438], ["Sr", 0.885, 0.6081, 0.7522], ["O", 0.718, 0.1047, 0.3591], ["O", 0.1771, 0.7888, 0.4414], ["Sr", 0.6855, 0.3098, 0.2998], ["Sr", 0.0333, 0.9157, 0.4848], ["Sr", 0.4587, 0.2612, 0.6838], ["N", 0.4386, 0.099, 0.841], ["O", 0.7365, 0.3118, 0.4816], ["N", 0.655, 0.272, 0.7067], ["O", 0.5526, 0.6483, 0.3703], ["Sr", 0.9662, 0.5277, 0.1743], ["Sr", 0.239, 0.422, 0.6445], ["Sr", 0.3444, 0.2497, 0.9466], ["Sr", 0.6406, 0.1247, 0.8503], ["Sr", 0.2967, 0.8807, 0.3077], ["N", 0.5928, 0.5705, 0.1484], ["O", 0.0664, 0.6361, 0.0513], ["O", 0.0706, 0.5482, 0.789], ["Sr", 0.5003, 0.9571, 0.6794], ["O", 0.8924, 0.9701, 0.3672], ["Sr", 0.959, 0.9507, 0.1867], ["Sr", 0.4153, 0.2847, 0.4028], ["O", 0.2657, 0.4142, 0.35], ["N", 0.2938, 0.9365, 0.7189], ["O", 0.7386, 0.5144, 0.3367], ["O", 0.8797, 0.2364, 0.6109], ["Sr", 0.491, 0.3965, 0.1512], ["Al", 0.9181, 0.147, 0.7143], ["O", 0.8388, 0.4954, 0.9029], ["Sr", 0.8889, 0.167, 0.3932], ["Sr", 0.5573, 0.7751, 0.2054], ["Al", 0.4059, 0.1341, 0.2043], ["N", 0.0724, 0.2782, 0.3239], ["O", 0.5339, 0.4366, 0.3383], ["Sr", 0.0822, 0.2068, 0.5409], ["Sr", 0.0894, 0.9821, 0.7703], ["O", 0.2238, 0.2196, 0.6584], ["Sr", 0.6238, 0.4783, 0.5161], ["N", 0.2652, 0.9141, 0.9375], ["O", 0.2057, 0.1197, 0.8618], ["Sr", 0.9803, 0.3976, 0.6803], ["Sr", 0.3001, 0.7941, 0.5837], ["O", 0.6728, 0.8998, 0.2994], ["N", 0.0874, 0.414, 0.5254], ["N", 0.6996, 0.9441, 0.5295], ["Sr", 0.2019, 0.5242, 0.9475], ["Al", 0.7515, 0.9654, 0.3916], ["O", 0.1441, 0.0521, 0.4593], ["O", 0.3463, 0.4516, 0.0433], ["Al", 0.1583, 0.2281, 0.788], ["O", 0.1432, 0.9282, 0.1951], ["O", 0.0556, 0.5157, 0.3287], ["Sr", 0.8049, 0.9258, 0.6855], ["Sr", 0.4453, 0.9282, 0.0159], ["Al", 0.1635, 0.6537, 0.7508], ["Sr", 0.7097, 0.6187, 0.9983], ["Al", 0.7649, 0.3248, 0.6193], ["Sr", 0.4467, 0.6277, 0.0232], ["Sr", 0.1691, 0.1111, 0.2847], ["O", 0.9524, 0.935, 0.9919], ["O", 0.0423, 0.367, 0.1004], ["N", 0.4328, 0.4428, 0.586], ["Sr", 0.3038, 0.0601, 0.5455], ["Al", 0.6153, 0.5501, 0.288], ["O", 0.9985, 0.1401, 0.1515], ["N", 0.5219, 0.2198, 0.23], ["Sr", 0.9898, 0.758, 0.9245], ["N", 0.8013, 0.4663, 0.6399], ["N", 0.1079, 0.7881, 0.7631], ["Sr", 0.2029, 0.7803, 0.0814], ["Sr", 0.2243, 0.3587, 0.1712], ["Al", 0.9949, 0.2733, 0.2023], ["Sr", 0.6475, 0.0733, 0.1793], ["O", 0.4802, 0.1417, 0.5397], ["O", 0.2004, 0.3481, 0.8462], ["Sr", 0.4259, 0.592, 0.7263], ["Sr", 0.9047, 0.1221, 0.9696], ["O", 0.347, 0.1106, 0.3407], ["O", 0.8092, 0.7544, 0.8385], ["Sr", 0.39, 0.5442, 0.4204], ["Sr", 0.6665, 0.1382, 0.5503], ["Sr", 0.6836, 0.4328, 0.8127], ["O", 0.8691, 0.3108, 0.2526], ["O", 0.5024, 0.7517, 0.6565], ["O", 0.4648, 0.0013, 0.1863], ["N", 0.012, 0.2231, 0.7918]]}, "run_times": ["r²SCAN and HSE06 on the channel's crystal in our DFT code (8 atoms): 8 s on 16 vCPUs (Intel Xeon).", "melt, quench and vibrations of the glass with PET-MAD, 6 runs (108 atoms): 1,659 to 2,059 s each on 4 vCPUs (AMD EPYC).", "r²SCAN relaxation of the glass in our DFT code, 5 runs (108 atoms): 147 to 1,600 s each on 16 vCPUs (AMD EPYC, Intel Xeon).", "levels of the glass in our DFT code, once with HSE06 and twice with dielectric-dependent PBE0, 5 runs (108 atoms): 513 to 756 s each on 16 vCPUs (Intel Xeon).", "r²SCAN relaxation of the glass in our DFT code, with no result: 1,129 s on 16 vCPUs (Intel Xeon).", "melt and quench of the insulator on the channel with PET-MAD, 10 runs (280 atoms): 734 to 1,917 s each on 16 vCPUs (AMD EPYC, Intel Xeon).", "r²SCAN relaxation of the stack in our DFT code, 10 runs (376 atoms): 388 to 1,860 s each on 16 vCPUs (Intel Xeon)."]}